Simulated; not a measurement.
{"formula": "ZrTi2Ni9", "space_group": "R-3m", "property": "orbital make-up of the electronic states", "method": {"name": "r²SCAN, with Löwdin's projections of the states", "program": "our DFT code", "known_error": "In our tests on 61 crystals, our DFT code and VASP agreed within 0.05 eV on a centre and 1 point on a share nine times in ten, but another choice of orbitals often changes a share by 10 to 60% of itself, and typically moves a centre by 0.1 eV, or by 0.3 for an early metal's d and 0.7 for a metal's p."}, "notes": ["Our DFT code projects the states on free atoms' orbitals, made orthogonal by Löwdin's method, and our own script averages over energy, so counts and shares are approximate.", "A shell's centre is the mean energy of the middle 80% of its filled states, over all its element's atoms, and its marks are the means around their 10% and 90% points. Its count includes its share of the bonds, so a formally empty shell has one too.", "Energies are from the Fermi level, and states are counted down to −12 eV, or −17 for Zr 4d and Ti 3d. A shell may have gaps between its marks, so its centre is a mean and needn't be a level. Weight in a distant band can pull a mark far out, and the centre too.", "Densities of states are of both spins, and are converged to about 5%, except beside narrow peaks and in dips. Those at the Fermi level are averaged over about 0.1 eV, so beside a steep edge they take in its tail.", "The rest of the states lies in shells that aren't named, such as most elements' outer s, or in no orbital, as between the atoms. Most metals' empty p shells aren't projected on, so their neighbours' counts and shares take in part of that weight."], "values": {"filled_shells": {"Zr 4d": {"electrons_per_atom": 3.4, "centre_eV": -3.43, "lower_mark_eV": -5.1, "upper_mark_eV": -1.3}, "Ti 3d": {"electrons_per_atom": 2.9, "centre_eV": -2.84, "lower_mark_eV": -4.7, "upper_mark_eV": -1.1}, "Ni 3d": {"electrons_per_atom": 8.8, "centre_eV": -2.35, "lower_mark_eV": -4.0, "upper_mark_eV": -1.0}}, "states_at_the_fermi_level_per_eV_per_atom": 0.23, "mean_states_per_eV_per_atom_in_ranges_from_the_fermi_level": {"−1.5 to 0 eV": 1.17, "−0.3 to 0 eV": 0.093, "0 to 0.3 eV": 0.37, "0 to 1.5 eV": 0.98}, "shares_at_the_fermi_level_percent": {"Ni 3d": 61, "Ti 3d": 14, "Zr 4d": 3, "the rest": 23}, "states_at_the_fermi_level_per_eV_per_atom_of_its_element": {"Zr 4d": 0.074, "Ti 3d": 0.19, "Ni 3d": 0.18}}, "structure": {"cell": {"a": 5.125, "c": 18.794}, "sites": [["Zr", "3a", 0, 0, 0], ["Ti", "6c", 0, 0, 0.2188], ["Ni", "9e", 0.5, 0, 0], ["Ni", "18h", 0.1587, 0.8413, 0.5545]], "relaxed_in": "r²SCAN", "starting_structure": "a calculated one from the Materials Project"}, "ground_state": {"method": "r²SCAN", "program": "our DFT code", "energy_above_hull_meV_per_atom": 21, "magnetic_order": "none"}, "notes_on_the_results": {"notes": ["Within 1.5 eV of the Fermi level the density of states, per eV and atom and averaged over about 0.1 eV, is highest (2.59) at −1.40 eV. Within 1.5 eV of the Fermi level it is lowest (0.076) at −0.20 eV."]}, "run_times": {"this_property": ["Our DFT code, r²SCAN single point with density of states (12 atoms, 8×8×8 k-mesh, 15×15×15 k-mesh for the density of states): 32 s on 16 vCPUs (AMD EPYC)."]}}